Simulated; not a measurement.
{"formula": "KCaIBr2", "space_group": "Cmcm", "property": "spin–orbit splittings at the band edges", "method": {"name": "r²SCAN with spin–orbit coupling", "program": "dft", "known_error": "In our tests on 11 semiconductors with no atom heavier than tellurium, r²SCAN's split-off energies were typically 5% under the measured ones (in Carrier and Wei, arXiv:cond-mat/0403409), while its gaps are usually too narrow, and its spin splittings have had only one test against measurement (Sakano et al., arXiv:1205.3005)."}, "notes": ["The bands, and so the gap, were made self-consistent with spin–orbit coupling, with no atom moved.", "The crystal has an inversion, which with time reversal keeps every level twofold, so no band's spins are split.", "Coordinates of k are in the reciprocal axes of the conventional cell.", "The remaining notes are on the crystal's structure and ground state.", "The gap of a halide in r²SCAN+rVV10 is typically 25 to 35% too narrow, by our tests.", "With spin–orbit coupling a gap in r²SCAN+rVV10 is usually too narrow, so it needn't be nearer the real one than the gap without."], "values": {"r²SCAN_gap_without_the_coupling_eV": 4.25, "r²SCAN_gap_with_the_coupling_eV": 4.12, "valence_top_at": "Γ", "conduction_bottom_at": "zone-boundary point k = (0, 1, 0)", "valence_spin_splitting_meV": 0, "valence_spin_splitting_coefficient_α_eV_Å": 0, "conduction_spin_splitting_meV": 0, "conduction_spin_splitting_coefficient_α_eV_Å": 0}, "structure": {"cell": {"a": 4.257, "b": 13.713, "c": 11.662}, "sites": [["K", "4c", 0, 0.2264, 0.25], ["Ca", "4a", 0, 0, 0], ["I", "4c", 0, 0.926, 0.25], ["Br", "8f", 0, 0.3638, 0.5554]], "relaxed_in": "r²SCAN+rVV10", "starting_structure": "a calculated one, made by putting other elements into a structure from the Materials Project or the Crystallography Open Database and relaxing it with the learned potential PET-OMat"}, "ground_state": {"method": "r²SCAN+rVV10", "program": "dft", "energy_above_hull_meV_per_atom": 17, "magnetic_order": "none"}, "notes_on_the_results": {"notes": ["Without the coupling, neither edge is a threefold level that lies clear of the other bands, so no split-off energy is given."]}, "run_times": {"this_property": ["r²SCAN single point, 2 runs (10 atoms): 5 s (24 k-points) and 9 s (108 k-points) on 4 vCPUs (AMD EPYC).", "r²SCAN single point with band energies, 2 runs (10 atoms, 24 k-points): 6 s (bands at 8 k-points) and 12 s (bands at 57 k-points) on 4 vCPUs (AMD EPYC).", "r²SCAN+SOC single point with band energies (10 atoms, 24 k-points, with a search for the band edges over many further k-points): 15 s on 16 vCPUs (Intel Xeon).", "Together these used 6.1 vCPU-minutes."]}}